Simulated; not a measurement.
{"formula": "Am(IO3)3", "space_group": "P2_1/c", "property": "relaxed structure and formation energy", "method": {"name": "r²SCAN", "program": "dft", "known_error": "On compounds of Pa to Cm in our tests, with or without rVV10, it missed over 50 measured formation enthalpies by 0.07 to 0.08 eV per atom and 147 volumes by 2.2% on average."}, "notes": ["DFT took every step of the relaxation. No distortion of lower symmetry was looked for, except any that an order of spins or orbitals brings, so the crystal may be unstable against one.", "The values with spin–orbit coupling rest on a further run, with no atom moved and the spins started along c. All the others leave it out. With Pa to Cm we haven't tested the coupling's effect on the formation energy against measurement, and it can differ much between functionals and between programs.", "The hull is built from a list of measured and predicted phases of these elements, in the same method. Most of those were relaxed by a learned potential and then loosely by DFT, which in a few left the potential's cell as it was.", "In our tests the cohesive energies of Th to Cm missed by up to 1 eV per atom.", "The density takes Am's mass number as 243.", "A label such as I1 counts that element's sites, in the structure's order.", "Nearly all the compounds of Am from which the hull is built are copies of like elements' compounds, so a missing competing phase is likelier than usual.", "A partly filled 5f shell has several states in r²SCAN, and a calculation can end in one that is up to 0.1 eV per atom above the lowest, with another gap and another ranking of the magnetic orders. In our tests against measurement, r²SCAN bound trivalent americium too weakly, by about 0.8 eV for each Am atom, and tetravalent by 0.4. So it can make americium divalent where it really isn't.", "The moments on americium are the spins alone, without the orbital moment. In trivalent americium, the usual kind, the orbital moment cancels the spin, so americium may really have no moment.", "Americium has no stable isotope, so this crystal is radioactive.", "Its band edges weren't searched for again with spin–orbit coupling, so its gap with that may be too wide. Its two gaps alone don't show whether spin–orbit coupling has inverted the bands.", "With spin–orbit coupling a gap in r²SCAN is usually too narrow, unless the bands are inverted, so it needn't be nearer the real one than the gap without.", "r²SCAN can choose the wrong magnetic order, or give one to a crystal that really has none."], "caution": "Some of these results are doubtful; see the notes after them.", "structure": {"cell": {"a": 7.242, "b": 8.634, "c": 13.559, "beta": 99.94}, "sites": [["Am", "4e", 0.1758, 0.2421, 0.1444], ["I", "4e", 0.1727, 0.7077, 0.1129], ["I", "4e", 0.2696, 0.0184, 0.8902], ["I", "4e", 0.3268, 0.5422, 0.8597], ["O", "4e", 0.0228, 0.523, 0.3855], ["O", "4e", 0.0282, 0.1725, 0.4838], ["O", "4e", 0.148, 0.6898, 0.8257], ["O", "4e", 0.1613, 0.5307, 0.1838], ["O", "4e", 0.2409, 0.2051, 0.8269], ["O", "4e", 0.3207, 0.0729, 0.0206], ["O", "4e", 0.3381, 0.029, 0.2348], ["O", "4e", 0.3611, 0.6623, 0.046], ["O", "4e", 0.4748, 0.1694, 0.6325]], "relaxed_in": "r²SCAN", "before_relaxation": {"source": "a measured one from the Crystallography Open Database", "space_group": "P2_1/c", "cell": {"a": 7.23, "b": 8.551, "c": 13.536, "beta": 100.04}, "sites": [["Am", "4e", 0.1762, 0.2483, 0.1442], ["I", "4e", 0.1708, 0.7124, 0.1125], ["I", "4e", 0.2722, 0.016, 0.8928], ["I", "4e", 0.3288, 0.5391, 0.8588], ["O", "4e", 0.0287, 0.5274, 0.3879], ["O", "4e", 0.031, 0.1697, 0.4824], ["O", "4e", 0.1437, 0.6815, 0.8261], ["O", "4e", 0.1688, 0.5354, 0.185], ["O", "4e", 0.2413, 0.2022, 0.8271], ["O", "4e", 0.3217, 0.0733, 0.0222], ["O", "4e", 0.3428, 0.0322, 0.2352], ["O", "4e", 0.3584, 0.6709, 0.0457], ["O", "4e", 0.48, 0.1732, 0.6319]]}}, "values": {"formation_energy_eV_per_atom": -0.925, "energy_above_hull_meV_per_atom": 0, "cohesive_energy_eV_per_atom": 3.36, "band_gap_eV": 0.71, "gap_is_direct": true, "least_direct_gap_eV": 0.71, "density_g_per_cm3": 6.11, "volume_Å3_per_atom": 16.06, "magnetic_order": "ferromagnetic", "kind_of_order_is_decided_in_this_method": false, "net_moment_μB_per_formula_unit": 6.0, "formation_energy_with_spin_orbit_eV_per_atom": -0.923, "band_gap_with_spin_orbit_eV": 0.48, "dimensions_of_bonding": 3, "is_polar": false, "nearest_neighbours_Å": {"I–O": 1.8, "Am–O": 2.33}, "neighbours": {"Am": "8 O at 2.33 to 2.58 Å", "I1, I2 and I3": "3 O at 1.80 to 1.82 Å [IO₃ trigonal pyramid]", "O1, O2, O3, O4, O5, O6, O7 and O9": "1 I at 1.80 to 1.82 Å and 1 Am at 2.33 to 2.58 Å", "O8": "1 I at 1.81 Å"}, "lowest_mixture_of_other_formulas": [{"formula": "Am(IO3)4", "space_group": "P2/c", "share_of_atoms": 0.915, "formation_energy_eV_per_atom": -0.756, "structure_is_by_analogy": true}, {"formula": "AmO2", "space_group": "Fm-3m", "share_of_atoms": 0.069, "formation_energy_eV_per_atom": -3.092}, {"formula": "I2", "share_of_atoms": 0.015}], "energy_above_that_mixture_meV_per_atom": -19}, "measured": ["Measured at an unlisted temperature: a = 7.230 Å, b = 8.551 Å, c = 13.536 Å and β = 100.04° (Sykora et al., Inorganic Chemistry, 2005; COD 4309330). The relaxed volume is 1.3% larger. In the measured cell, the relaxed fractional coordinates put every atom within 0.08 Å of its measured place.", "Measured: volume 15.85 Å³/atom (293 K, diffraction)."], "notes_on_the_results": {"notes": ["One structure of this formula that might lie lower, AmI₃O₉ (a second form in space group P2_1/c, with 52 atoms in its primitive cell), went uncalculated, so the energy above the hull may be too low.", "The lowest orders that were compared lie within 1 meV per magnetic atom of each other, so in this method the crystal would order only below about 10 K, if at all, unless other pairs of spins couple more strongly.", "Through its 8 O, Am shares corners with 8 I. Through its 3 O, I1 shares corners with 2 Am. Through their 3 O, I2 and I3 each share corners with 3 Am.", "The formation energy is relative to distorted double hcp Am (antiferromagnetic in r²SCAN, unlike the real metal), solid I₂ and O₂ molecules.", "No other structure of this formula was found to lie lower.", "The magnetic order is undecided, since the lowest states are too close to rank with confidence.", "The band gap is direct, at Γ. Both edges of the gap belong to the majority spin. The conduction bands are as low at the zone-boundary point k = (0, 0.5, 0.5), to within 0.01 eV. r²SCAN puts the filled 5f levels of americium too high and the empty ones too low, so the real gap may be much wider than r²SCAN's, as it was by 1.5 to 2 eV in our tests of three dioxides. Here k is in the reciprocal axes of the conventional cell."]}, "run_times": {"relaxation_and_ground_state": ["r²SCAN single point, 21 runs (spin-polarised): from 61 s (52 atoms, 16 k-points, light settings) to 24 min (104 atoms, 32 k-points) on 16 vCPUs, summing to 1.7 h.", "r²SCAN relaxation (52 atoms, 24 k-points, spin-polarised, 8 steps): 13 min on 16 vCPUs (AMD EPYC).", "r²SCAN single point with band energies, 3 runs (52 atoms, spin-polarised): from 2.3 min (16 k-points, bands at 17 k-points) to 9.9 min (64 k-points, bands at 71 k-points) on 16 vCPUs (AMD EPYC), summing to 18 min.", "r²SCAN+SOC single point with band energies (52 atoms, 16 k-points, bands at 17 k-points): 33 min on 16 vCPUs (AMD EPYC).", "Together these used 44 vCPU-hours."]}}